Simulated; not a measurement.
{"material": "amorphous Sc₀.₆Al₀.₄O₁.₅ on 4H-SiC", "family": "amorphous insulators on GaN and silicon carbide", "design": {"channel": "4H-SiC", "host": "Sc", "guest": "Al", "share": 0.4, "nitrogen": 0}, "what": "one periodic stack of amorphous Sc₀.₆Al₀.₄O₁.₅ and 4H-SiC(0001), with two interfaces", "formula": "Al17Sc25C120H24O75Si120", "method": "Quenched from the melt with the learned potential PET-MAD, and partly relaxed in r²SCAN with the channel's inner planes held. The barriers use this stack's line-up, HSE06 edges for the channel, and dielectric-dependent PBE0 edges for the vibrating glass. The channel is two mirrored halves, whose backs are capped with hydrogen and face each other across a gap.", "check_against_measurements": {"summary": "Barriers for holes were compared with 18 photoemission values from three groups, mostly of simple oxides on GaN. A change of insulator within one group's values was 0.63 eV off, against 1.03 eV for predicting no change, but among the metal oxides alone it was hardly better than predicting no change. Barriers for electrons failed the same check (1.6 eV off, no better than no change), and oxynitrides, the interface's own dipole and the other properties are unchecked.", "properties": {"barrier for holes": {"bar": "missed, with an error in a change of 0.63 eV, where 0.5 was allowed and predicting no change gives 1.03", "least_change_taken_as_resolved": "0.65 eV"}}, "failed": {"barrier for electrons": "an error in a change of 1.63 eV, against a bar of 0.50 and 1.60 for predicting no change"}}, "known_limit": "Against 12 measured cases on GaN and SiC, ten of this method's conduction edges were within about 0.8 eV, as often high as low. MgO's was about 3 eV too low, and that of an oxide of Al and Ti 1.5 eV too high. So a change in the barrier for electrons between insulators was no better than predicting none.", "caveats": ["By our own rule, a cell is partly crystallised if its cations' strongest Bragg peak is over half a perfect crystal's. Glassy ones have 0.15 to 0.4 of it, and some lie between.", "The hybrid's gaps of these glasses can miss those of real films by about 2 eV either way. Silica's is 9.9 eV against a measured 8.9 (Afanas'ev and Stesmans, 2000), and MgO's barriers on GaN are 2.3 eV for holes and 0.1 for electrons, against a measured 1.2 and 2.8 (Supardan and colleagues, 2019)."], "quench_ps": 13.8, "partly_crystallised": false, "strongest_bragg_peak_of_the_cations": 0.271, "barriers_ev": {"electrons": 1.282, "holes": 2.033}, "r2scan_gap_at_one_k_point_ev": 2.942, "largest_force_left_ev_angstrom": 0.178, "structure_from_learned_potential": {"lattice_angstrom": [[9.228, 5.328, 0.0], [-9.228, 5.328, 0.0], [0.0, 0.0, 45.53]], "sites_fractional": [["Si", 1.0, 0.5062, 0.6025], ["Si", 0.1684, 0.8383, 0.601], ["Si", 0.9987, 0.0021, 0.6025], ["Si", 0.1682, 0.3399, 0.6012], ["Si", 0.339, 0.6739, 0.602], ["Si", 0.3338, 0.172, 0.6021], ["Si", 0.4963, 0.5027, 0.6025], ["Si", 0.6694, 0.838, 0.6039], ["Si", 0.5029, 0.0033, 0.6025], ["Si", 0.6671, 0.3411, 0.6021], ["Si", 0.8336, 0.6707, 0.6033], ["Si", 0.8349, 0.1735, 0.602], ["C", 0.1694, 0.6711, 0.5888], ["C", 0.336, 0.0051, 0.5884], ["C", 0.1661, 0.1702, 0.5885], ["C", 0.3339, 0.5058, 0.5875], ["C", 0.5037, 0.8381, 0.5884], ["C", 0.4994, 0.3374, 0.5885], ["C", 0.6664, 0.6696, 0.5894], ["C", 0.834, 0.0043, 0.589], ["C", 0.6667, 0.1722, 0.5885], ["C", 0.8342, 0.5051, 0.5883], ["C", 0.9998, 0.8359, 0.5881], ["C", 0.0013, 0.3395, 0.5881], ["Si", 0.1671, 0.6671, 0.5468], ["Si", 0.334, 0.0011, 0.5467], ["Si", 0.1663, 0.167, 0.5468], ["Si", 0.3336, 0.5012, 0.5464], ["Si", 0.5009, 0.834, 0.5469], ["Si", 0.4998, 0.3339, 0.5468], ["Si", 0.6666, 0.6672, 0.5473], ["Si", 0.8333, 0.0005, 0.5471], ["Si", 0.6665, 0.1675, 0.5469], ["Si", 0.8334, 0.5009, 0.5468], ["Si", 0.9995, 0.8334, 0.5467], ["Si", 0.0001, 0.3344, 0.5467], ["C", 0.1667, 0.5, 0.5329], ["C", 0.3333, 0.8333, 0.5329], ["C", 0.1667, 1.0, 0.5329], ["C", 0.3333, 0.3333, 0.5329], ["C", 0.5, 0.6667, 0.5329], ["C", 0.5, 0.1667, 0.5329], ["C", 0.6667, 0.5, 0.5329], ["C", 0.8333, 0.8333, 0.5329], ["C", 0.6667, 1.0, 0.5329], ["C", 0.8333, 0.3333, 0.5329], ["C", 0.0, 0.6667, 0.5329], ["C", 0.0, 0.1667, 0.5329], ["Si", 0.1667, 0.5, 0.4913], ["Si", 0.3333, 0.8333, 0.4913], ["Si", 0.1667, 1.0, 0.4913], ["Si", 0.3333, 0.3333, 0.4913], ["Si", 0.5, 0.6667, 0.4913], ["Si", 0.5, 0.1667, 0.4913], ["Si", 0.6667, 0.5, 0.4913], ["Si", 0.8333, 0.8333, 0.4913], ["Si", 0.6667, 1.0, 0.4913], ["Si", 0.8333, 0.3333, 0.4913], ["Si", 0.0, 0.6667, 0.4913], ["Si", 0.0, 0.1667, 0.4913], ["C", 0.1667, 0.6667, 0.4774], ["C", 0.3333, 0.0, 0.4774], ["C", 0.1667, 0.1667, 0.4774], ["C", 0.3333, 0.5, 0.4774], ["C", 0.5, 0.8333, 0.4774], ["C", 0.5, 0.3333, 0.4774], ["C", 0.6667, 0.6667, 0.4774], ["C", 0.8333, 0.0, 0.4774], ["C", 0.6667, 0.1667, 0.4774], ["C", 0.8333, 0.5, 0.4774], ["C", 0.0, 0.8333, 0.4774], ["C", 0.0, 0.3333, 0.4774], ["Si", 0.1667, 0.6667, 0.436], ["Si", 0.3333, 0.0, 0.436], ["Si", 0.1667, 0.1667, 0.436], ["Si", 0.3333, 0.5, 0.436], ["Si", 0.5, 0.8333, 0.436], ["Si", 0.5, 0.3333, 0.436], ["Si", 0.6667, 0.6667, 0.436], ["Si", 0.8333, 0.0, 0.436], ["Si", 0.6667, 0.1667, 0.436], ["Si", 0.8333, 0.5, 0.436], ["Si", 0.0, 0.8333, 0.436], ["Si", 0.0, 0.3333, 0.436], ["C", 1.0, 0.5, 0.4223], ["C", 0.1667, 0.8333, 0.4223], ["C", 0.0, 0.0, 0.4223], ["C", 0.1667, 0.3333, 0.4223], ["C", 0.3333, 0.6667, 0.4223], ["C", 0.3333, 0.1667, 0.4223], ["C", 0.5, 0.5, 0.4223], ["C", 0.6667, 0.8333, 0.4223], ["C", 0.5, 1.0, 0.4223], ["C", 0.6667, 0.3333, 0.4223], ["C", 0.8333, 0.6667, 0.4223], ["C", 0.8333, 0.1667, 0.4223], ["Si", 1.0, 0.5, 0.3807], ["Si", 0.1667, 0.8333, 0.3807], ["Si", 0.0, 0.0, 0.3807], ["Si", 0.1667, 0.3333, 0.3807], ["Si", 0.3333, 0.6667, 0.3807], ["Si", 0.3333, 0.1667, 0.3807], ["Si", 0.5, 0.5, 0.3807], ["Si", 0.6667, 0.8333, 0.3807], ["Si", 0.5, 1.0, 0.3807], ["Si", 0.6667, 0.3333, 0.3807], ["Si", 0.8333, 0.6667, 0.3807], ["Si", 0.8333, 0.1667, 0.3807], ["C", 0.1667, 0.6667, 0.3668], ["C", 0.3333, 0.0, 0.3668], ["C", 0.1667, 0.1667, 0.3668], ["C", 0.3333, 0.5, 0.3668], ["C", 0.5, 0.8333, 0.3668], ["C", 0.5, 0.3333, 0.3668], ["C", 0.6667, 0.6667, 0.3668], ["C", 0.8333, 0.0, 0.3668], ["C", 0.6667, 0.1667, 0.3668], ["C", 0.8333, 0.5, 0.3668], ["C", 0.0, 0.8333, 0.3668], ["C", 0.0, 0.3333, 0.3668], ["H", 0.1667, 0.6667, 0.3433], ["H", 0.3333, 0.0, 0.3433], ["H", 0.1667, 0.1667, 0.3433], ["H", 0.3333, 0.5, 0.3433], ["H", 0.5, 0.8333, 0.3433], ["H", 0.5, 0.3333, 0.3433], ["H", 0.6667, 0.6667, 0.3433], ["H", 0.8333, 0.0, 0.3433], ["H", 0.6667, 0.1667, 0.3433], ["H", 0.8333, 0.5, 0.3433], ["H", 0.0, 0.8333, 0.3433], ["H", 0.0, 0.3333, 0.3433], ["Si", 0.9955, 0.4996, 0.9996], ["Si", 0.1629, 0.8311, 0.9996], ["Si", 0.0016, 0.0024, 0.0008], ["Si", 0.1659, 0.3362, 0.9998], ["Si", 0.334, 0.673, 0.9993], ["Si", 0.3309, 0.1677, 0.0], ["Si", 0.4981, 0.5053, 0.9994], ["Si", 0.6681, 0.8366, 0.0002], ["Si", 0.5005, 0.0037, 0.0001], ["Si", 0.6642, 0.3313, 0.9992], ["Si", 0.8306, 0.667, 0.9997], ["Si", 0.8332, 0.1688, 0.0024], ["C", 0.1635, 0.6665, 0.0133], ["C", 0.3306, 0.9996, 0.0132], ["C", 0.1666, 0.1687, 0.014], ["C", 0.3326, 0.5045, 0.0134], ["C", 0.502, 0.8378, 0.0136], ["C", 0.4986, 0.3357, 0.0125], ["C", 0.6659, 0.6687, 0.0136], ["C", 0.8347, 0.0014, 0.0143], ["C", 0.6649, 0.1677, 0.0145], ["C", 0.8294, 0.4997, 0.0133], ["C", 0.9988, 0.8335, 0.0133], ["C", 0.9999, 0.3364, 0.0141], ["Si", 0.166, 0.6665, 0.055], ["Si", 0.3326, 0.9996, 0.0552], ["Si", 0.1668, 0.1671, 0.0554], ["Si", 0.3333, 0.501, 0.055], ["Si", 0.5005, 0.8341, 0.0552], ["Si", 0.4999, 0.3339, 0.0548], ["Si", 0.6663, 0.6668, 0.0552], ["Si", 0.8335, 0.9999, 0.0556], ["Si", 0.666, 0.1667, 0.0557], ["Si", 0.8324, 0.4997, 0.055], ["Si", 1.0, 0.8331, 0.0552], ["Si", 0.0005, 0.3345, 0.0555], ["C", 0.1667, 0.5, 0.069], ["C", 0.3333, 0.8333, 0.069], ["C", 0.1667, 1.0, 0.069], ["C", 0.3333, 0.3333, 0.069], ["C", 0.5, 0.6667, 0.069], ["C", 0.5, 0.1667, 0.069], ["C", 0.6667, 0.5, 0.069], ["C", 0.8333, 0.8333, 0.069], ["C", 0.6667, 1.0, 0.069], ["C", 0.8333, 0.3333, 0.069], ["C", 0.0, 0.6667, 0.069], ["C", 0.0, 0.1667, 0.069], ["Si", 0.1667, 0.5, 0.1106], ["Si", 0.3333, 0.8333, 0.1106], ["Si", 0.1667, 1.0, 0.1106], ["Si", 0.3333, 0.3333, 0.1106], ["Si", 0.5, 0.6667, 0.1106], ["Si", 0.5, 0.1667, 0.1106], ["Si", 0.6667, 0.5, 0.1106], ["Si", 0.8333, 0.8333, 0.1106], ["Si", 0.6667, 1.0, 0.1106], ["Si", 0.8333, 0.3333, 0.1106], ["Si", 0.0, 0.6667, 0.1106], ["Si", 0.0, 0.1667, 0.1106], ["C", 0.1667, 0.6667, 0.1245], ["C", 0.3333, 0.0, 0.1245], ["C", 0.1667, 0.1667, 0.1245], ["C", 0.3333, 0.5, 0.1245], ["C", 0.5, 0.8333, 0.1245], ["C", 0.5, 0.3333, 0.1245], ["C", 0.6667, 0.6667, 0.1245], ["C", 0.8333, 0.0, 0.1245], ["C", 0.6667, 0.1667, 0.1245], ["C", 0.8333, 0.5, 0.1245], ["C", 0.0, 0.8333, 0.1245], ["C", 0.0, 0.3333, 0.1245], ["Si", 0.1667, 0.6667, 0.1659], ["Si", 0.3333, 0.0, 0.1659], ["Si", 0.1667, 0.1667, 0.1659], ["Si", 0.3333, 0.5, 0.1659], ["Si", 0.5, 0.8333, 0.1659], ["Si", 0.5, 0.3333, 0.1659], ["Si", 0.6667, 0.6667, 0.1659], ["Si", 0.8333, 0.0, 0.1659], ["Si", 0.6667, 0.1667, 0.1659], ["Si", 0.8333, 0.5, 0.1659], ["Si", 0.0, 0.8333, 0.1659], ["Si", 0.0, 0.3333, 0.1659], ["C", 1.0, 0.5, 0.1796], ["C", 0.1667, 0.8333, 0.1796], ["C", 0.0, 0.0, 0.1796], ["C", 0.1667, 0.3333, 0.1796], ["C", 0.3333, 0.6667, 0.1796], ["C", 0.3333, 0.1667, 0.1796], ["C", 0.5, 0.5, 0.1796], ["C", 0.6667, 0.8333, 0.1796], ["C", 0.5, 1.0, 0.1796], ["C", 0.6667, 0.3333, 0.1796], ["C", 0.8333, 0.6667, 0.1796], ["C", 0.8333, 0.1667, 0.1796], ["Si", 1.0, 0.5, 0.2212], ["Si", 0.1667, 0.8333, 0.2212], ["Si", 0.0, 0.0, 0.2212], ["Si", 0.1667, 0.3333, 0.2212], ["Si", 0.3333, 0.6667, 0.2212], ["Si", 0.3333, 0.1667, 0.2212], ["Si", 0.5, 0.5, 0.2212], ["Si", 0.6667, 0.8333, 0.2212], ["Si", 0.5, 1.0, 0.2212], ["Si", 0.6667, 0.3333, 0.2212], ["Si", 0.8333, 0.6667, 0.2212], ["Si", 0.8333, 0.1667, 0.2212], ["C", 0.1667, 0.6667, 0.2351], ["C", 0.3333, 0.0, 0.2351], ["C", 0.1667, 0.1667, 0.2351], ["C", 0.3333, 0.5, 0.2351], ["C", 0.5, 0.8333, 0.2351], ["C", 0.5, 0.3333, 0.2351], ["C", 0.6667, 0.6667, 0.2351], ["C", 0.8333, 0.0, 0.2351], ["C", 0.6667, 0.1667, 0.2351], ["C", 0.8333, 0.5, 0.2351], ["C", 0.0, 0.8333, 0.2351], ["C", 0.0, 0.3333, 0.2351], ["H", 0.1667, 0.6667, 0.2586], ["H", 0.3333, 0.0, 0.2586], ["H", 0.1667, 0.1667, 0.2586], ["H", 0.3333, 0.5, 0.2586], ["H", 0.5, 0.8333, 0.2586], ["H", 0.5, 0.3333, 0.2586], ["H", 0.6667, 0.6667, 0.2586], ["H", 0.8333, 0.0, 0.2586], ["H", 0.6667, 0.1667, 0.2586], ["H", 0.8333, 0.5, 0.2586], ["H", 0.0, 0.8333, 0.2586], ["H", 0.0, 0.3333, 0.2586], ["Al", 0.3174, 0.5106, 0.658], ["Sc", 0.9788, 0.7316, 0.7316], ["Sc", 0.9156, 0.4501, 0.7704], ["O", 0.1944, 0.8845, 0.7458], ["Al", 0.4994, 0.1821, 0.9384], ["O", 0.8786, 0.07, 0.7401], ["Sc", 0.3518, 0.0521, 0.7101], ["Sc", 0.8328, 0.3047, 0.9352], ["Al", 0.5434, 0.8192, 0.7739], ["Sc", 0.2551, 0.2966, 0.8724], ["O", 0.0073, 0.0048, 0.9641], ["O", 0.9528, 0.2771, 0.7913], ["O", 0.1754, 0.3573, 0.6373], ["O", 0.9711, 0.0465, 0.8114], ["O", 0.4392, 0.3059, 0.8632], ["O", 0.3549, 0.9859, 0.8605], ["Sc", 0.8243, 0.5101, 0.6694], ["O", 0.6435, 0.2179, 0.9092], ["O", 0.9958, 0.6583, 0.6918], ["O", 0.4886, 0.0087, 0.9634], ["O", 0.297, 0.4564, 0.9008], ["O", 0.6747, 0.8407, 0.6398], ["O", 0.3207, 0.1656, 0.6385], ["O", 0.689, 0.985, 0.7888], ["Sc", 0.7532, 0.1611, 0.8736], ["O", 0.533, 0.7135, 0.8965], ["Al", 0.2626, 0.8828, 0.89], ["O", 0.4314, 0.1435, 0.7531], ["Sc", 0.5294, 0.5924, 0.7181], ["O", 0.6303, 0.4463, 0.8084], ["O", 0.698, 0.9674, 0.8563], ["O", 0.6707, 0.5408, 0.6894], ["O", 0.338, 0.0061, 0.9215], ["Sc", 0.5359, 0.8655, 0.6718], ["Sc", 0.4683, 0.3485, 0.6732], ["O", 0.1623, 0.8261, 0.962], ["Al", 0.3406, 0.6363, 0.8919], ["O", 0.4902, 0.3333, 0.9214], ["Sc", 0.1703, 0.6969, 0.6688], ["O", 0.7651, 0.5982, 0.9096], ["O", 0.3501, 0.6781, 0.6389], ["Al", 0.7637, 0.4486, 0.8291], ["O", 0.1908, 0.2649, 0.8286], ["Al", 0.8262, 0.1364, 0.7691], ["O", 0.2191, 0.6128, 0.8633], ["O", 0.6832, 0.8425, 0.9639], ["O", 0.5045, 0.4559, 0.7543], ["Al", 0.6516, 0.559, 0.7788], ["O", 0.8387, 0.1912, 0.6373], ["O", 0.192, 0.1866, 0.7641], ["Al", 0.0107, 0.2333, 0.8227], ["Al", 0.6969, 0.8383, 0.8806], ["Al", 0.3256, 0.9853, 0.7736], ["O", 0.304, 0.7644, 0.9105], ["Al", 0.3388, 0.8495, 0.9459], ["O", 0.9085, 0.8564, 0.7117], ["Sc", 0.6605, 0.1803, 0.6626], ["O", 0.9754, 0.4939, 0.9635], ["O", 0.9991, 0.5174, 0.6387], ["O", 0.8358, 0.3328, 0.6869], ["O", 0.8426, 0.561, 0.8602], ["O", 0.4977, 0.5192, 0.9632], ["Al", 0.3708, 0.272, 0.7484], ["O", 0.1643, 0.9887, 0.6895], ["Sc", 0.1572, 0.0128, 0.9342], ["Sc", 0.7864, 0.7796, 0.6738], ["O", 0.8302, 0.6687, 0.9634], ["O", 0.3417, 0.834, 0.6967], ["Sc", 0.0572, 0.0835, 0.7183], ["O", 0.3872, 0.4737, 0.6897], ["Sc", 0.6631, 0.6729, 0.9367], ["O", 0.5137, 0.9993, 0.6385], ["O", 0.8104, 0.8627, 0.9113], ["O", 0.1811, 0.5251, 0.6804], ["Sc", 0.0132, 0.4995, 0.86], ["O", 0.171, 0.3341, 0.9646], ["O", 0.3302, 0.1658, 0.9633], ["O", 0.7979, 0.257, 0.7464], ["O", 0.3132, 0.2291, 0.712], ["O", 0.078, 0.5935, 0.7481], ["O", 0.9932, 0.1992, 0.6946], ["Sc", 0.9632, 0.6313, 0.9337], ["O", 0.3405, 0.7032, 0.9644], ["Sc", 0.322, 0.3566, 0.9366], ["O", 0.6378, 0.7216, 0.7902], ["Sc", 0.445, 0.1588, 0.838], ["O", 0.8326, 0.1669, 0.9667], ["Al", 0.8282, 0.1754, 0.7132], ["O", 0.3985, 0.8666, 0.7762], ["O", 0.2812, 0.0586, 0.8054], ["Sc", 0.849, 0.0194, 0.9406], ["O", 0.665, 0.3524, 0.6384], ["O", 0.0065, 0.9925, 0.6385], ["O", 0.9372, 0.4714, 0.9058], ["O", 0.6184, 0.7676, 0.6938], ["O", 0.5129, 0.1964, 0.686], ["Al", 0.1621, 0.1298, 0.8004], ["Sc", 0.0081, 0.341, 0.665], ["O", 0.9309, 0.4878, 0.8152], ["Sc", 0.7674, 0.8896, 0.8186], ["O", 0.8478, 0.1516, 0.9105], ["Al", 0.8756, 0.7176, 0.8801], ["O", 0.6701, 0.0466, 0.693], ["O", 0.1744, 0.8512, 0.6374], ["O", 0.7934, 0.7859, 0.856], ["O", 0.6585, 0.3066, 0.9632], ["O", 0.6701, 0.2762, 0.8497], ["O", 0.4666, 0.489, 0.6379], ["O", 0.8206, 0.5981, 0.7615], ["O", 0.1822, 0.168, 0.9086], ["Al", 0.1661, 0.0042, 0.6525], ["O", 0.9568, 0.2832, 0.855], ["Sc", 0.6305, 0.386, 0.8891], ["Sc", 0.2807, 0.7339, 0.7386], ["O", 0.4533, 0.7015, 0.7445], ["O", 0.8331, 0.6704, 0.6394], ["O", 0.0617, 0.8087, 0.8981]]}, "structure_after_r2scan": {"lattice_angstrom": [[9.228, 5.328, 0.0], [-9.228, 5.328, 0.0], [0.0, 0.0, 45.53]], "sites_fractional": [["Si", 0.0002, 0.5011, 0.6023], ["Si", 0.1677, 0.8337, 0.6006], ["Si", 0.0001, 0.0002, 0.602], ["Si", 0.1685, 0.3363, 0.6011], ["Si", 0.3377, 0.6687, 0.6019], ["Si", 0.3327, 0.1673, 0.6008], ["Si", 0.4972, 0.5014, 0.6015], ["Si", 0.6697, 0.8351, 0.6037], ["Si", 0.5018, 0.9988, 0.6023], ["Si", 0.6659, 0.3345, 0.6018], ["Si", 0.8332, 0.6665, 0.6029], ["Si", 0.834, 0.1698, 0.6023], ["C", 0.1687, 0.667, 0.5888], ["C", 0.3353, 0.0008, 0.588], ["C", 0.1666, 0.1682, 0.5878], ["C", 0.3336, 0.5023, 0.5872], ["C", 0.5027, 0.834, 0.5885], ["C", 0.4999, 0.3347, 0.5884], ["C", 0.6672, 0.6674, 0.589], ["C", 0.8342, 0.0019, 0.589], ["C", 0.666, 0.1678, 0.5884], ["C", 0.8335, 0.5004, 0.5886], ["C", 0.9995, 0.8324, 0.588], ["C", 0.001, 0.3354, 0.5882], ["Si", 0.167, 0.6664, 0.5468], ["Si", 0.334, 0.0002, 0.5466], ["Si", 0.1663, 0.1668, 0.5465], ["Si", 0.3334, 0.5007, 0.5463], ["Si", 0.5007, 0.8333, 0.5469], ["Si", 0.5, 0.3335, 0.5466], ["Si", 0.6669, 0.667, 0.5471], ["Si", 0.8333, 0.0002, 0.5472], ["Si", 0.6664, 0.1667, 0.5469], ["Si", 0.8333, 0.5, 0.5469], ["Si", 0.9994, 0.8328, 0.5467], ["Si", 0.0, 0.3336, 0.5468], ["C", 0.1667, 0.5, 0.5329], ["C", 0.3333, 0.8333, 0.5329], ["C", 0.1667, 1.0, 0.5329], ["C", 0.3333, 0.3333, 0.5329], ["C", 0.5, 0.6667, 0.5329], ["C", 0.5, 0.1667, 0.5329], ["C", 0.6667, 0.5, 0.5329], ["C", 0.8333, 0.8333, 0.5329], ["C", 0.6667, 1.0, 0.5329], ["C", 0.8333, 0.3333, 0.5329], ["C", 0.0, 0.6667, 0.5329], ["C", 0.0, 0.1667, 0.5329], ["Si", 0.1667, 0.5, 0.4913], ["Si", 0.3333, 0.8333, 0.4913], ["Si", 0.1667, 1.0, 0.4913], ["Si", 0.3333, 0.3333, 0.4913], ["Si", 0.5, 0.6667, 0.4913], ["Si", 0.5, 0.1667, 0.4913], ["Si", 0.6667, 0.5, 0.4913], ["Si", 0.8333, 0.8333, 0.4913], ["Si", 0.6667, 1.0, 0.4913], ["Si", 0.8333, 0.3333, 0.4913], ["Si", 0.0, 0.6667, 0.4913], ["Si", 0.0, 0.1667, 0.4913], ["C", 0.1667, 0.6667, 0.4774], ["C", 0.3333, 0.0, 0.4774], ["C", 0.1667, 0.1667, 0.4774], ["C", 0.3333, 0.5, 0.4774], ["C", 0.5, 0.8333, 0.4774], ["C", 0.5, 0.3333, 0.4774], ["C", 0.6667, 0.6667, 0.4774], ["C", 0.8333, 0.0, 0.4774], ["C", 0.6667, 0.1667, 0.4774], ["C", 0.8333, 0.5, 0.4774], ["C", 0.0, 0.8333, 0.4774], ["C", 0.0, 0.3333, 0.4774], ["Si", 0.1667, 0.6667, 0.436], ["Si", 0.3333, 0.0, 0.436], ["Si", 0.1667, 0.1667, 0.436], ["Si", 0.3333, 0.5, 0.436], ["Si", 0.5, 0.8333, 0.436], ["Si", 0.5, 0.3333, 0.436], ["Si", 0.6667, 0.6667, 0.436], ["Si", 0.8333, 0.0, 0.436], ["Si", 0.6667, 0.1667, 0.436], ["Si", 0.8333, 0.5, 0.436], ["Si", 0.0, 0.8333, 0.436], ["Si", 0.0, 0.3333, 0.436], ["C", 1.0, 0.5, 0.4223], ["C", 0.1667, 0.8333, 0.4223], ["C", 0.0, 0.0, 0.4223], ["C", 0.1667, 0.3333, 0.4223], ["C", 0.3333, 0.6667, 0.4223], ["C", 0.3333, 0.1667, 0.4223], ["C", 0.5, 0.5, 0.4223], ["C", 0.6667, 0.8333, 0.4223], ["C", 0.5, 1.0, 0.4223], ["C", 0.6667, 0.3333, 0.4223], ["C", 0.8333, 0.6667, 0.4223], ["C", 0.8333, 0.1667, 0.4223], ["Si", 1.0, 0.5, 0.3807], ["Si", 0.1667, 0.8333, 0.3807], ["Si", 0.0, 0.0, 0.3807], ["Si", 0.1667, 0.3333, 0.3807], ["Si", 0.3333, 0.6667, 0.3807], ["Si", 0.3333, 0.1667, 0.3807], ["Si", 0.5, 0.5, 0.3807], ["Si", 0.6667, 0.8333, 0.3807], ["Si", 0.5, 1.0, 0.3807], ["Si", 0.6667, 0.3333, 0.3807], ["Si", 0.8333, 0.6667, 0.3807], ["Si", 0.8333, 0.1667, 0.3807], ["C", 0.1667, 0.6667, 0.3668], ["C", 0.3333, 0.0, 0.3668], ["C", 0.1667, 0.1667, 0.3668], ["C", 0.3333, 0.5, 0.3668], ["C", 0.5, 0.8333, 0.3668], ["C", 0.5, 0.3333, 0.3668], ["C", 0.6667, 0.6667, 0.3668], ["C", 0.8333, 0.0, 0.3668], ["C", 0.6667, 0.1667, 0.3668], ["C", 0.8333, 0.5, 0.3668], ["C", 0.0, 0.8333, 0.3668], ["C", 0.0, 0.3333, 0.3668], ["H", 0.1667, 0.6667, 0.3433], ["H", 0.3333, 0.0, 0.3433], ["H", 0.1667, 0.1667, 0.3433], ["H", 0.3333, 0.5, 0.3433], ["H", 0.5, 0.8333, 0.3433], ["H", 0.5, 0.3333, 0.3433], ["H", 0.6667, 0.6667, 0.3433], ["H", 0.8333, 0.0, 0.3433], ["H", 0.6667, 0.1667, 0.3433], ["H", 0.8333, 0.5, 0.3433], ["H", 0.0, 0.8333, 0.3433], ["H", 0.0, 0.3333, 0.3433], ["Si", 0.9945, 0.4954, 0.9995], ["Si", 0.1628, 0.8272, 0.9997], ["Si", 0.001, 0.9992, 0.0011], ["Si", 0.1649, 0.3327, 0.0001], ["Si", 0.3331, 0.669, 0.9991], ["Si", 0.3309, 0.1644, 0.0005], ["Si", 0.4984, 0.502, 0.9995], ["Si", 0.6678, 0.8333, 0.9999], ["Si", 0.4999, 0.0, 0.9998], ["Si", 0.6636, 0.3276, 0.9989], ["Si", 0.8312, 0.6639, 0.9995], ["Si", 0.8328, 0.1651, 0.002], ["C", 0.163, 0.6628, 0.0132], ["C", 0.3305, 0.9965, 0.0132], ["C", 0.1664, 0.1658, 0.0142], ["C", 0.3325, 0.5015, 0.0133], ["C", 0.5015, 0.8344, 0.0133], ["C", 0.4987, 0.3328, 0.0126], ["C", 0.6662, 0.666, 0.0134], ["C", 0.8339, 0.9983, 0.0143], ["C", 0.6647, 0.1644, 0.0142], ["C", 0.8289, 0.4966, 0.0132], ["C", 0.9989, 0.8305, 0.0133], ["C", 0.999, 0.333, 0.0141], ["Si", 0.1657, 0.6656, 0.0549], ["Si", 0.3325, 0.999, 0.0551], ["Si", 0.1667, 0.1666, 0.0554], ["Si", 0.3332, 0.5006, 0.0549], ["Si", 0.5006, 0.8337, 0.055], ["Si", 0.4999, 0.3335, 0.0548], ["Si", 0.6664, 0.6664, 0.0551], ["Si", 0.8333, 0.9994, 0.0556], ["Si", 0.6659, 0.1661, 0.0554], ["Si", 0.8321, 0.499, 0.0549], ["Si", 0.9999, 0.8325, 0.0552], ["Si", 0.0002, 0.3338, 0.0554], ["C", 0.1667, 0.5, 0.069], ["C", 0.3333, 0.8333, 0.069], ["C", 0.1667, 1.0, 0.069], ["C", 0.3333, 0.3333, 0.069], ["C", 0.5, 0.6667, 0.069], ["C", 0.5, 0.1667, 0.069], ["C", 0.6667, 0.5, 0.069], ["C", 0.8333, 0.8333, 0.069], ["C", 0.6667, 1.0, 0.069], ["C", 0.8333, 0.3333, 0.069], ["C", 0.0, 0.6667, 0.069], ["C", 0.0, 0.1667, 0.069], ["Si", 0.1667, 0.5, 0.1106], ["Si", 0.3333, 0.8333, 0.1106], ["Si", 0.1667, 1.0, 0.1106], ["Si", 0.3333, 0.3333, 0.1106], ["Si", 0.5, 0.6667, 0.1106], ["Si", 0.5, 0.1667, 0.1106], ["Si", 0.6667, 0.5, 0.1106], ["Si", 0.8333, 0.8333, 0.1106], ["Si", 0.6667, 1.0, 0.1106], ["Si", 0.8333, 0.3333, 0.1106], ["Si", 0.0, 0.6667, 0.1106], ["Si", 0.0, 0.1667, 0.1106], ["C", 0.1667, 0.6667, 0.1245], ["C", 0.3333, 0.0, 0.1245], ["C", 0.1667, 0.1667, 0.1245], ["C", 0.3333, 0.5, 0.1245], ["C", 0.5, 0.8333, 0.1245], ["C", 0.5, 0.3333, 0.1245], ["C", 0.6667, 0.6667, 0.1245], ["C", 0.8333, 0.0, 0.1245], ["C", 0.6667, 0.1667, 0.1245], ["C", 0.8333, 0.5, 0.1245], ["C", 0.0, 0.8333, 0.1245], ["C", 0.0, 0.3333, 0.1245], ["Si", 0.1667, 0.6667, 0.1659], ["Si", 0.3333, 0.0, 0.1659], ["Si", 0.1667, 0.1667, 0.1659], ["Si", 0.3333, 0.5, 0.1659], ["Si", 0.5, 0.8333, 0.1659], ["Si", 0.5, 0.3333, 0.1659], ["Si", 0.6667, 0.6667, 0.1659], ["Si", 0.8333, 0.0, 0.1659], ["Si", 0.6667, 0.1667, 0.1659], ["Si", 0.8333, 0.5, 0.1659], ["Si", 0.0, 0.8333, 0.1659], ["Si", 0.0, 0.3333, 0.1659], ["C", 1.0, 0.5, 0.1796], ["C", 0.1667, 0.8333, 0.1796], ["C", 0.0, 0.0, 0.1796], ["C", 0.1667, 0.3333, 0.1796], ["C", 0.3333, 0.6667, 0.1796], ["C", 0.3333, 0.1667, 0.1796], ["C", 0.5, 0.5, 0.1796], ["C", 0.6667, 0.8333, 0.1796], ["C", 0.5, 1.0, 0.1796], ["C", 0.6667, 0.3333, 0.1796], ["C", 0.8333, 0.6667, 0.1796], ["C", 0.8333, 0.1667, 0.1796], ["Si", 1.0, 0.5, 0.2212], ["Si", 0.1667, 0.8333, 0.2212], ["Si", 0.0, 0.0, 0.2212], ["Si", 0.1667, 0.3333, 0.2212], ["Si", 0.3333, 0.6667, 0.2212], ["Si", 0.3333, 0.1667, 0.2212], ["Si", 0.5, 0.5, 0.2212], ["Si", 0.6667, 0.8333, 0.2212], ["Si", 0.5, 1.0, 0.2212], ["Si", 0.6667, 0.3333, 0.2212], ["Si", 0.8333, 0.6667, 0.2212], ["Si", 0.8333, 0.1667, 0.2212], ["C", 0.1667, 0.6667, 0.2351], ["C", 0.3333, 0.0, 0.2351], ["C", 0.1667, 0.1667, 0.2351], ["C", 0.3333, 0.5, 0.2351], ["C", 0.5, 0.8333, 0.2351], ["C", 0.5, 0.3333, 0.2351], ["C", 0.6667, 0.6667, 0.2351], ["C", 0.8333, 0.0, 0.2351], ["C", 0.6667, 0.1667, 0.2351], ["C", 0.8333, 0.5, 0.2351], ["C", 0.0, 0.8333, 0.2351], ["C", 0.0, 0.3333, 0.2351], ["H", 0.1667, 0.6667, 0.2586], ["H", 0.3333, 0.0, 0.2586], ["H", 0.1667, 0.1667, 0.2586], ["H", 0.3333, 0.5, 0.2586], ["H", 0.5, 0.8333, 0.2586], ["H", 0.5, 0.3333, 0.2586], ["H", 0.6667, 0.6667, 0.2586], ["H", 0.8333, 0.0, 0.2586], ["H", 0.6667, 0.1667, 0.2586], ["H", 0.8333, 0.5, 0.2586], ["H", 0.0, 0.8333, 0.2586], ["H", 0.0, 0.3333, 0.2586], ["Al", 0.3253, 0.4974, 0.6595], ["Sc", 0.9669, 0.6984, 0.731], ["Sc", 0.9076, 0.4173, 0.7707], ["O", 0.1801, 0.8442, 0.7449], ["Al", 0.4978, 0.1735, 0.9383], ["O", 0.8703, 0.0394, 0.7391], ["Sc", 0.3286, 0.0294, 0.7142], ["Sc", 0.8299, 0.2945, 0.9348], ["Al", 0.5249, 0.7706, 0.7728], ["Sc", 0.2554, 0.2791, 0.876], ["O", 0.0066, 0.9987, 0.9647], ["O", 0.9337, 0.2327, 0.7935], ["O", 0.1772, 0.3536, 0.6371], ["O", 0.9532, 0.003, 0.8084], ["O", 0.4375, 0.2938, 0.8614], ["O", 0.3666, 0.9849, 0.8608], ["Sc", 0.8305, 0.4985, 0.6686], ["O", 0.6387, 0.2066, 0.9092], ["O", 0.0006, 0.6372, 0.6916], ["O", 0.4865, 0.0026, 0.963], ["O", 0.2974, 0.4467, 0.903], ["O", 0.6729, 0.8343, 0.6396], ["O", 0.3228, 0.158, 0.6372], ["O", 0.6728, 0.9387, 0.7864], ["Sc", 0.7359, 0.1345, 0.8733], ["O", 0.5344, 0.7015, 0.8955], ["Al", 0.2642, 0.8759, 0.889], ["O", 0.4166, 0.0994, 0.7585], ["Sc", 0.4997, 0.5355, 0.7164], ["O", 0.624, 0.3999, 0.8055], ["O", 0.7036, 0.9483, 0.8546], ["O", 0.6643, 0.5172, 0.6874], ["O", 0.335, 0.9955, 0.9212], ["Sc", 0.5209, 0.8473, 0.6704], ["Sc", 0.4824, 0.3333, 0.6659], ["O", 0.1625, 0.8198, 0.9619], ["Al", 0.3415, 0.6238, 0.892], ["O", 0.4822, 0.319, 0.9202], ["Sc", 0.1737, 0.6843, 0.6674], ["O", 0.7653, 0.5853, 0.909], ["O", 0.3447, 0.6665, 0.6388], ["Al", 0.7575, 0.414, 0.8282], ["O", 0.1365, 0.1799, 0.841], ["Al", 0.8152, 0.0979, 0.7694], ["O", 0.2184, 0.5846, 0.8628], ["O", 0.6841, 0.8367, 0.9636], ["O", 0.5036, 0.416, 0.7515], ["Al", 0.6429, 0.5196, 0.7773], ["O", 0.8344, 0.187, 0.6377], ["O", 0.2717, 0.2327, 0.7906], ["Al", 0.9839, 0.1837, 0.8257], ["Al", 0.7011, 0.822, 0.88], ["Al", 0.3021, 0.9298, 0.7755], ["O", 0.3074, 0.7572, 0.9094], ["Al", 0.3382, 0.8411, 0.9452], ["O", 0.8829, 0.8123, 0.7082], ["Sc", 0.6526, 0.1642, 0.6651], ["O", 0.9736, 0.4866, 0.9635], ["O", 0.0005, 0.5076, 0.6389], ["O", 0.8306, 0.318, 0.6873], ["O", 0.8259, 0.5257, 0.8596], ["O", 0.4998, 0.513, 0.9632], ["Al", 0.3617, 0.2354, 0.7592], ["O", 0.161, 0.9805, 0.6882], ["Sc", 0.1592, 0.0049, 0.9366], ["Sc", 0.7486, 0.7368, 0.6723], ["O", 0.8323, 0.6644, 0.9631], ["O", 0.3356, 0.8193, 0.6962], ["Sc", 0.031, 0.0416, 0.7138], ["O", 0.3628, 0.3989, 0.6876], ["Sc", 0.668, 0.6666, 0.9366], ["O", 0.5106, 0.9928, 0.6383], ["O", 0.8101, 0.854, 0.9115], ["O", 0.1934, 0.5164, 0.6823], ["Sc", 0.0114, 0.4768, 0.8599], ["O", 0.1674, 0.3282, 0.9649], ["O", 0.3304, 0.1602, 0.9636], ["O", 0.791, 0.2243, 0.7469], ["O", 0.232, 0.1477, 0.7313], ["O", 0.0657, 0.554, 0.7468], ["O", 0.982, 0.1791, 0.6933], ["Sc", 0.9631, 0.6208, 0.9332], ["O", 0.3387, 0.6962, 0.964], ["Sc", 0.3224, 0.3503, 0.9385], ["O", 0.6217, 0.676, 0.7892], ["Sc", 0.4397, 0.1493, 0.8349], ["O", 0.8327, 0.1599, 0.9664], ["Al", 0.8227, 0.1508, 0.7135], ["O", 0.3783, 0.8128, 0.7749], ["O", 0.2387, 0.9786, 0.8076], ["Sc", 0.8502, 0.0125, 0.9402], ["O", 0.6589, 0.337, 0.6386], ["O", 0.0142, 0.9951, 0.6375], ["O", 0.9408, 0.462, 0.9058], ["O", 0.5521, 0.6955, 0.687], ["O", 0.4903, 0.1757, 0.6878], ["Al", 0.1492, 0.0811, 0.8089], ["Sc", 0.0093, 0.3295, 0.6656], ["O", 0.9289, 0.4639, 0.8151], ["Sc", 0.7529, 0.8489, 0.817], ["O", 0.8389, 0.1382, 0.9102], ["Al", 0.8744, 0.6891, 0.8783], ["O", 0.6656, 0.0233, 0.6927], ["O", 0.174, 0.8427, 0.637], ["O", 0.7902, 0.7596, 0.8557], ["O", 0.6554, 0.301, 0.9629], ["O", 0.6562, 0.246, 0.8487], ["O", 0.4737, 0.4915, 0.6372], ["O", 0.8148, 0.5662, 0.7609], ["O", 0.1757, 0.1563, 0.9117], ["Al", 0.1675, 0.9966, 0.6514], ["O", 0.9346, 0.2593, 0.8549], ["Sc", 0.6217, 0.3678, 0.8877], ["Sc", 0.2671, 0.6924, 0.7356], ["O", 0.4396, 0.657, 0.7424], ["O", 0.8299, 0.6593, 0.6391], ["O", 0.0605, 0.786, 0.8949]]}, "definitions": "The barrier for holes is the channel's valence edge less the insulator's, and that for electrons is the insulator's conduction edge less the channel's. By our own rule, the glass's valence edge passes over one filled level for every 20 anions, which in oxides usually puts it 0.2 to 0.7 eV under the highest, and with nitrogen can put it further. Its conduction edge passes over up to as many empty levels that are spread over fewer than ten atoms.", "run_times": ["r²SCAN and HSE06 on the channel's crystal (8 atoms): 8 s on 16 vCPUs (Intel Xeon).", "melt, quench and vibrations of the glass with PET-MAD, 6 runs (115 atoms): 2,468 to 2,528 s each on 4 vCPUs (AMD EPYC).", "r²SCAN relaxation of the glass in the DFT code, 6 runs (115 atoms): 87 to 407 s each on 16 vCPUs (AMD EPYC, Intel Xeon).", "levels of the glass in the DFT code, once with HSE06 and twice with dielectric-dependent PBE0, 6 runs (115 atoms): 326 to 812 s each on 16 vCPUs (AMD EPYC, Intel Xeon).", "melt and quench of the insulator on the channel with PET-MAD, 10 runs (285 atoms): 1,227 to 1,672 s each on 16 vCPUs (AMD EPYC).", "r²SCAN relaxation of the stack in the DFT code, 10 runs (381 atoms): 193 to 464 s each on 16 vCPUs (AMD EPYC, Intel Xeon)."]}